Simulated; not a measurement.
{"formula": "ZnNi2IrO6", "space_group": "R3", "property": "dielectric response", "method": {"name": "r²SCAN+U (U = 2.4 eV on Ni) finite displacements for the vibrations and the Born charges, by forces and Berry phases, and HSE06 perturbation theory for the electronic permittivity, at 0 K, in its magnetic order", "program": "dft", "known_error": "In our tests of this method on magnetic insulators in which HSE06 gave a value, most of them with a U, the electronic permittivity was typically 5% from the measured one (12 crystals, whose mean errors reached 10%), and the static one typically 7% (15, many measured at room temperature, whose mean errors reached 21%), but no tested crystal had a moment on a 4d or 5d metal."}, "notes": ["Perturbation theory here doesn't take r²SCAN with spin, so the electronic permittivity is HSE06's, on the same structure.", "The indices and the reflectance, at normal incidence, hold well below the gap and above the vibrations, and the polarisability is by Clausius and Mossotti's relation. A single permittivity is a mean over directions, and the single index and the reflectance follow from the mean electronic permittivity. The principal indices are listed lowest first, and the birefringence is their spread.", "Tensors have x along a and y in the plane of a and b, and a Born tensor is that of the atom at its site's listed position, with a row for each direction of the field. An element's sites are numbered in the structure's order.", "The listed frequencies are harmonic, at Γ and transverse, with each degenerate set given once. Stability away from Γ wasn't calculated.", "The static permittivity is for a cell that keeps its shape, so it leaves out any part from a piezoelectric strain.", "The values leave out spin–orbit coupling.", "The remaining notes are on the crystal's structure and ground state.", "The magnetic orders were compared without spin–orbit coupling, which is strong on Ir, and can change which is lowest.", "r²SCAN+U can choose the wrong magnetic order, or give one to a crystal that really has none."], "caution": "Some of these results are doubtful; see the notes after them.", "structure": {"cell": {"a": 5.088, "c": 13.686}, "sites": [["Zn", "3a", 0, 0, 0], ["Ni", "3a", 0, 0, 0.211], ["Ni", "3a", 0, 0, 0.7186], ["Ir", "3a", 0, 0, 0.5181], ["O", "9b", 0.0068, 0.3568, 0.7834], ["O", "9b", 0.0413, 0.6736, 0.2787]], "relaxed_in": "r²SCAN+U (U = 2.4 eV on Ni)", "starting_structure": "a calculated one from the Alexandria database"}, "values": {"static_permittivity": 22.1, "electronic_permittivity": 10.3, "ionic_permittivity": 11.8, "refractive_index": 3.21, "principal_refractive_indices": [3.023, 3.294, 3.294], "birefringence": 0.27, "reflectance_below_the_gap": 0.275, "electronic_polarisability_Å3_per_formula_unit": 18.4, "static_permittivity_tensor": [[20.8, 0, 0], [0, 20.8, 0], [0, 0, 24.8]], "electronic_permittivity_tensor": [[10.8, 0, 0], [0, 10.8, 0], [0, 0, 9.14]], "born_charges_e": [{"site": "Zn", "mean": 3.02, "tensor": [[2.94, 0.87, 0], [-0.87, 2.94, 0], [0, 0, 3.2]]}, {"site": "Ni1", "mean": 2.02, "tensor": [[2.55, 0.08, 0], [-0.08, 2.55, 0], [0, 0, 0.98]]}, {"site": "Ni2", "mean": 2.25, "tensor": [[1.76, -0.33, 0], [0.33, 1.76, 0], [0, 0, 3.23]]}, {"site": "Ir", "mean": 7.57, "tensor": [[7.98, 0.51, 0], [-0.51, 7.98, 0], [0, 0, 6.76]]}, {"site": "O1", "mean": -2.34, "tensor": [[-3.89, -0.55, 1.16], [0.86, -1.18, -0.26], [1.29, 0.04, -1.94]]}, {"site": "O2", "mean": -2.62, "tensor": [[-3.58, 0.28, 0.85], [-0.37, -1.5, 0.53], [0.77, 0.33, -2.78]]}], "infrared_active_frequencies_cm-1": [124, 182, 188, 220, 251, 265, 302, 335, 352, 421, 430, 444, 485, 504, 557, 582, 609, 687], "permittivity_that_each_adds": [1.8, 1.26, 0.81, 0.24, 0.16, 0.9, 0.14, 0.41, 0.73, 0.15, 0.04, 0.31, 2.82, 0.33, 0.43, 0.52, 0.79, 0.0], "other_optical_frequencies_cm-1": [], "highest_polar_longitudinal_frequency_cm-1": 688}, "ground_state": {"method": "r²SCAN+U", "program": "dft", "energy_above_hull_meV_per_atom": 50, "magnetic_order": "ferrimagnetic"}, "notes_on_the_results": {"notes": ["Of the 11.8 that the ions add to the mean permittivity, 2.82 comes from the vibration at 485 cm⁻¹ (kinetic energy 87% O), 1.80 from that at 124 cm⁻¹ (75% Zn) and 1.26 from that at 182 cm⁻¹ (73% Zn and 13% Ir). The polar vibrations' mean frequency, weighted by what each adds and taken over inverse squares, is 226 cm⁻¹.", "The lowest optical vibration's kinetic energy is 75% Zn, and the highest one's 100% O.", "Where the gap without exact exchange is narrow or closed, as it is here, HSE06's electronic permittivity can be far off.", "For comparison, the crystal was relaxed again and calculated wholly in PBEsol, with a U of 2.5 eV on Ir and 6.2 eV on Ni. Its volume there is the same. Its gap on the k-mesh is then 0.28 eV. That gives a mean electronic permittivity of 18.87 and a static one of 31.0, with the lowest vibration at 124 cm⁻¹. That relaxation, and any run in PBEsol with phonons or Berry phases, count in this record's times, but not in its values.", "The remaining notes are on the crystal's structure and ground state.", "The crystal has moments on Ir, which has no U, and in our tests on such compounds so narrow a gap in r²SCAN+U was typically a seventh of HSE06's."]}, "run_times": {"this_property": ["r²SCAN+U finite-difference Γ-point phonons with their ground state (10 atoms, 432 k-points, spin-polarised): 3.8 min on 16 vCPUs (AMD EPYC).", "r²SCAN+U single point with Berry-phase polarisation, 21 runs (10 atoms, 8×8×8 k-mesh, spin-polarised): 7 to 28 s each on 16 vCPUs (AMD EPYC), summing to 6.5 min.", "HSE06 single point (10 atoms, 98 k-points, spin-polarised): 60 s on 16 vCPUs (AMD EPYC).", "HSE06 DFPT permittivity and Born charges with their ground state (10 atoms, 98 k-points, further k-points of its own for the field's response, spin-polarised): 2.8 min on 32 vCPUs (AMD EPYC).", "PBEsol+U single point, 14 runs (10 atoms, spin-polarised): from 8 s (4×4×4 k-mesh, light settings) to 40 s (8×8×8 k-mesh) on 4 vCPUs (Intel Xeon), summing to 4.6 min.", "PBEsol+U search for the lowest filling of the orbitals, 2 runs (10 atoms, 3×3×3 k-mesh, spin-polarised, light settings): 9 to 20 s each on 4 vCPUs (Intel Xeon).", "PBEsol+U relaxation (10 atoms, 6×6×6 k-mesh, spin-polarised, 6 steps): 25 s on 16 vCPUs (Intel Xeon).", "PBEsol+U single point with band energies (10 atoms, 432 k-points, bands at 249 k-points, spin-polarised): 27 s on 16 vCPUs (Intel Xeon).", "PBEsol+U single point with band energies, 2 runs (10 atoms, 432 k-points, spin-polarised): 39 s (bands at 15 k-points) and 54 s (bands at 66 k-points) on 4 vCPUs (Intel Xeon).", "PBEsol+U DFPT Γ-point phonons, permittivity and Born charges with their ground state (10 atoms, 432 k-points, further k-points of its own for the field's response, spin-polarised): 78 s on 16 vCPUs (AMD EPYC).", "Together these used 5.5 vCPU-hours."]}}